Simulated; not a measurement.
{"formula": "MnPO4", "space_group": "C2/c", "property": "electronic permittivity and Born charges", "method": {"name": "HSE06 perturbation theory, with the ions held, on the structure from r²SCAN+U (U = 1.7 eV on Mn), in its magnetic order", "program": "dft", "known_error": "In our tests of HSE06 on 15 magnetic insulators, beside four in which it gave no value or didn't finish, the electronic permittivity was typically 6% from the measured one, and no crystal's mean error was much over 10%, except in two compounds of Eu, whose values were 20 and 51% too high."}, "notes": ["The indices and the reflectance, at normal incidence, hold well below the gap and above the vibrations, and the polarisability is by Clausius and Mossotti's relation. A single permittivity is a mean over directions, and the single index and the reflectance follow from the mean electronic permittivity. The principal indices are listed lowest first, and the birefringence is their spread.", "Tensors have x along a and y in the plane of a and b, and a Born tensor is that of the atom at its site's listed position, with a row for each direction of the field. An element's sites are numbered in the structure's order.", "The structure's stability wasn't tested in HSE06.", "The remaining notes are on the crystal's structure and ground state.", "In our tests on oxides, the gap in r²SCAN with a U missed measured ones by 0.5 eV on average, and was about as often too wide as too narrow.", "r²SCAN+U can choose the wrong magnetic order, or give one to a crystal that really has none."], "caution": "Some of these results are doubtful; see the notes after them.", "structure": {"cell": {"a": 5.284, "b": 7.711, "c": 6.525, "beta": 95.71}, "sites": [["Mn", "4a", 0, 0, 0], ["P", "4e", 0, 0.3463, 0.25], ["O", "8f", 0.0032, 0.2389, 0.0546], ["O", "8f", 0.2401, 0.4643, 0.2676]], "relaxed_in": "r²SCAN+U (U = 1.7 eV on Mn)", "starting_structure": "a calculated one from the Alexandria database"}, "values": {"electronic_permittivity": 3.57, "refractive_index": 1.89, "principal_refractive_indices": [1.755, 1.953, 1.958], "birefringence": 0.203, "reflectance_below_the_gap": 0.095, "electronic_polarisability_Å3_per_formula_unit": 7.29, "electronic_permittivity_tensor": [[3.36, 0, 0.36], [0, 3.83, 0], [0.36, 0, 3.53]], "born_charges_e": [{"site": "Mn", "mean": 3.46, "tensor": [[2.88, -0.29, 0.52], [-0.3, 3.9, -0.35], [0.32, 0.75, 3.59]]}, {"site": "P", "mean": 4.36, "tensor": [[4.66, 0, 0.02], [0, 4.63, 0], [0.73, 0, 3.81]]}, {"site": "O1", "mean": -1.88, "tensor": [[-1.05, 0.1, 0.1], [0.11, -2.71, -1.04], [0.05, -1.05, -1.89]]}, {"site": "O2", "mean": -2.03, "tensor": [[-2.72, -0.91, -0.37], [-1.0, -1.55, -0.23], [-0.57, -0.27, -1.81]]}]}, "measured": ["Measured on MnPO4 (purpurite, Pnma): refractive index 1.85 (single crystal, at 589 nm, least principal value).", "Measured on MnPO4 (purpurite, Pnma): refractive index 1.92 (single crystal, at 589 nm, greatest principal value).", "Measured on MnPO4 (purpurite, Pnma): size of the birefringence 0.07 (at 589 nm)."], "ground_state": {"method": "r²SCAN+U", "program": "dft", "energy_above_hull_meV_per_atom": 0, "magnetic_order": "ferromagnetic"}, "notes_on_the_results": {"notes": ["Where the gap without exact exchange is narrow or closed, as it is here, HSE06's electronic permittivity can be far off.", "The remaining notes are on the crystal's structure and ground state.", "The gap depends on the magnetic order: on the k-points of the final runs in r²SCAN+U, an order with opposed spins at +5.0 meV per Mn has a gap about 0.4 eV wider than the given order's."]}, "run_times": {"this_property": ["HSE06 single point (12 atoms, 60 k-points, spin-polarised): 1.9 min on 16 vCPUs (Intel Xeon).", "HSE06 DFPT permittivity and Born charges with their ground state (12 atoms, 60 k-points, further k-points of its own for the field's response, spin-polarised): 3.6 min on 32 vCPUs (Intel Xeon).", "Together these used 2.4 vCPU-hours."]}}